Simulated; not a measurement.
{"formula": "CaIrIn4", "space_group": "Pmma", "property": "surface energy and work function", "of": {"face": "(1 0 0)", "termination": "half a plane of In, with In at 0.57 Å and CaIrIn at 2.17 Å beneath it as cut"}, "method": {"name": "r²SCAN on a slab", "program": "dft", "known_error": "In our r²SCAN tests, work functions were 0.2 eV too low on average and up to 0.7 (37 faces of 16 crystals), and five elements' mean surface energies within 21% of measurement; compounds' are untested."}, "notes": ["The surface stress is rough: in our test on one face of a metal, it went from 0.8 to 1.9 N/m with the mesh and the thickness.", "The cut leaves half of one plane on each side, and a face that ends in a whole plane can have very different values.", "The cut breaks 21.9 In–In (3.00 to 3.31 Å), 15.6 Ca–In (3.53 to 3.71 Å) and 3.1 Ir–In (2.62 Å) bonds per nm², for the two new faces together.", "The slab is bare and stoichiometric. A learned potential (PET-OMat) chose its cut and starting positions, from which r²SCAN relaxed it. A reconstruction may have been missed, and no other thickness was tried.", "The values leave out spin–orbit coupling."], "values": {"surface_energy_J_per_m2": 1.03, "work_function_eV": 4.13, "tensile_surface_stress_averaged_over_directions_N_per_m": 0.3, "outer_atoms_move_out_from_slab_middle_A": {"In": 0.17}}, "structure": {"cell": {"a": 8.7, "b": 4.267, "c": 7.494}, "sites": [["Ca", "2e", 0.25, 0, 0.4017], ["Ir", "2e", 0.25, 0, 0.8057], ["In", "2a", 0, 0, 0], ["In", "2f", 0.25, 0.5, 0.0668], ["In", "4j", 0.0652, 0.5, 0.6854]], "relaxed_in": "r²SCAN", "starting_structure": "a calculated one from the Materials Project", "slab": {"atoms": 48, "thickness_A": 17.4, "surface_cell": {"a": 4.27, "b": 14.99, "gamma": 90.0}}}, "ground_state": {"method": "r²SCAN", "program": "dft", "energy_above_hull_meV_per_atom": 0, "magnetic_order": "none"}, "notes_on_the_results": {"notes": ["Another cut of this face gives 1.04 J/m², as the mean of its two sides."]}, "run_times": {"this_property": ["The learned potential PET-OMat, first guess at the structure, which DFT may not use (12 atoms): 11 s on 4 vCPUs (AMD EPYC).", "The learned potential PET-OMat, screening and relaxations of candidate slabs, 3 runs (at most 112 atoms): from 57 s (1 face) to 6.0 min (13 faces) on 16 vCPUs (AMD EPYC), summing to 8.0 min.", "r²SCAN relaxation in a fixed cell, 4 runs (cell with vacuum): from 25 s (24 atoms, 45 k-points, 4 steps) to 84 s (48 atoms, 27 k-points, 7 steps) on 16 vCPUs (AMD EPYC), summing to 4.1 min.", "r²SCAN single point, 8 runs: from 16 s (12 atoms, 819 k-points) to 2.0 min (48 atoms, 35 k-points, cell with vacuum) on 16 vCPUs (AMD EPYC), summing to 7.3 min.", "Together these used 5.2 vCPU-hours.", "These runs were for 4 cuts of its faces together."]}}